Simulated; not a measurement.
{"formula": "Hf2Se3", "space_group": "C2/m", "property": "plasma frequency and Fermi velocity", "method": {"name": "r²SCAN", "program": "The DFT code and BoltzTraP2 26.3.1", "known_error": "In our tests on 28 metals, its plasma frequencies missed the measured ones by 13% in the median and were mostly too high, most of all in the magnets Fe and FeSn, at 1.7 and 2.6 times the measured."}, "notes": ["BoltzTraP2 interpolated the bands from 744 irreducible k-points. The sums over the Fermi surface are at 300 K, without spin–orbit coupling. The plasma frequency is Drude's, unscreened. All electrons are taken to have one mean free path λ, which isn't calculated. Correlations that make electrons heavier are left out."], "structure": {"cell": {"a": 6.463, "b": 11.173, "c": 6.591, "beta": 108.98}, "sites": [["Hf", "2a", 0, 0, 0], ["Hf", "2d", 0, 0.5, 0.5], ["Hf", "4g", 0, 0.3277, 0], ["Se", "4i", 0.245, 0, 0.7479], ["Se", "8j", 0.2497, 0.3303, 0.7368]], "relaxed_in": "r²SCAN", "starting_structure": "a calculated one from the Alexandria database"}, "values": {"plasma_frequency_eV": 3.97, "rms_fermi_velocity_1e5_m_per_s": 5.65, "resistivity_times_mean_free_path_1e-16_ohm_m2": 18.8, "lowest_plasma_frequency_eV": 3.04, "highest_plasma_frequency_eV": 4.38, "resistivity_times_mean_free_path_along_best_axis_1e-16_ohm_m2": 16.3, "resistivity_times_mean_free_path_along_worst_axis_1e-16_ohm_m2": 27.0}, "ground_state": {"method": "r²SCAN", "program": "dft", "energy_above_hull_meV_per_atom": 37, "magnetic_order": "none"}, "notes_on_the_results": {"notes": ["The plasma frequency is 4.38 eV along b, 4.33 at 17° from the normal to the bc plane and 3.04 at 17° from c, with a root mean square of 3.97. On their own k-mesh, these sums have 0.42 states per eV and atom at the Fermi level.", "The resistivity times λ is 16.3 × 10⁻¹⁶ Ω m² at 16° from the normal to the bc plane, 16.4 along b and 27.0 at 16° from c, with a harmonic mean of 18.8.", "The remaining notes are on the crystal's structure and ground state.", "Another structure of this formula, one from the Materials Project in space group Cc, lies 19 meV per atom below the crystal."]}, "run_times": {"this_property": ["r²SCAN single point with band energies, 5 runs (10 atoms, 6×6×6 k-mesh): from 13 s (bands at 100 k-points) to 73 s (bands at 320 k-points) on 16 vCPUs, summing to 2.6 min.", "BoltzTraP2, band interpolation and Boltzmann transport, 3 runs (10 atoms, 3 bands): from 4 s (100 irreducible k-points) to 6 s (744 irreducible k-points) on 4 vCPUs (AMD EPYC), summing to 15 s.", "Together these used 42 vCPU-minutes."]}}